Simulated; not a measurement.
{"series": "Scattering at the faces of ZrAl (CrB type), flat and bare", "what_changes": "the face", "about": "These values are gathered from the members' own records, and the series may have further members that aren't given here. A pair of members is compared in the methods that have both. The methods disagree on it if two put it in opposite orders, each by more than any stated margin, and it's otherwise too close to tell if one is within that margin. Signs are counted likewise. A percentage is null where the mean size is within the margin. Agreement between methods doesn't show that they're right.", "quantities": [{"quantity": "drift_lost", "methods_and_checks": ["Plane-wave PAW DFT in the DFT code gave the probabilities with which the face reflects each Bloch state at the Fermi level of a half-infinite crystal into each other one. Boltzmann's equation then gave what that costs a current along the face, with the crystal's own band velocities and one mean free path for all states. Nothing is fitted. Each face is flat, and was relaxed in r²SCAN in its smallest repeat. All methods share those structures. Faces and their endings were chosen by their geometry, and not by their energies. drift_lost is 0 for a face that keeps every electron's velocity along it, and 1 for a diffuse one, and it passes 1 where electrons are turned back. One minus it is the specularity that gives a thick film the same resistivity under Fuchs' boundary condition on this crystal's own Fermi surface. That isn't the one that the free-electron formula would fit, nor the share that keeps its wavevector. The added resistivity times the thickness is for one such face on a film that is much thicker than the mean free path, and doesn't depend on that path. Both are means over the current's directions in the face, unless one is named. A point defect's cross-section is the rise in drift_lost over the flat bare face's, times the area for each defect. The atoms are frozen. Left out are roughness on scales beyond the cell, any conduction by surface states or by a covering layer itself, collisions while an electron lingers at the face, and a thin film's own quantised bands. This method missed its lab check. The main method differed from 14 measured rises in resistivity of thin single-crystal films, of 6 elemental metals, by a factor of 1.8 on average (all too low), with a guessed roughness or cover and the other face diffuse. In the one magnet it was over fourfold too low. It differed from 12 measured effects of covering or roughening a face by a factor of 2.0 on average, and on differences between one metal's covers did hardly better than predicting none. Nearly all of those measurements are from one laboratory. No compound has a firm check. Earlier calculations of scattering at faces missed too. For adsorbates in eight small cells, a cutoff of 570 eV, a thicker slab and a denser self-consistent mesh each moved drift_lost by at most 1.5%, four times the summed k-points by at most 3% (but one bare face's by 7%), and a deeper and finer relaxation by at most 6%. Cells 1.5 times as wide moved it by at most 3% for four rough faces and by +13% for an oxidised one, and raised four lone adsorbates' cross-sections by 0 to 23%. A smearing of 0.2 eV can itself change a face's reflections. Quantum wave packets, in tight-binding models fitted to DFT, were run on wide unrelaxed films 4 to 10 nm thick, with a lifetime of 15 fs. Their rise over the bulk's resistivity was the following multiple of this model's for the same finite film: 1.07 to 1.4 for rough Cu(111) and Cu(100), 1.4 to 1.6 for rough Rh(111), 1.6 to 2.4 for rough Mo(100), 0.8 to 0.9 for flat Cu(111), 1.2 to 1.3 for flat Rh(111), and 1.6 to 1.9 for flat Mo(100). On flat Cu(100) they gave a rise of 2 to 4%, where this model gives under 0.5%."], "members": [{"member": "ZrAl(010), ending in Zr that lies 0.96 Å above the next layer, of Al", "note": "Its values are averaged over the thermal window at 300 K, and aren't the Fermi level's alone. With one lifetime in place of one path, its drift_lost in r²SCAN is 0.09.", "r²SCAN": 0.089, "PBEsol": 0.09, "LAK": 0.091}, {"member": "ZrAl(001)", "note": "Its values are averaged over the thermal window at 300 K, and aren't the Fermi level's alone. With one lifetime in place of one path, its drift_lost in r²SCAN is 0.07.", "r²SCAN": 0.057, "PBEsol": 0.059, "LAK": 0.052}], "agreement": {"margin": 0.02, "all methods": {"on_each_member's_sign": {"agree": 2, "disagree": 0}, "on_each_pair's_order": {"agree": 1, "disagree": 0}}, "PBEsol against r²SCAN": {"on_each_member's_sign": {"agree": 2, "disagree": 0}, "on_each_pair's_order": {"agree": 1, "disagree": 0}, "mean_difference": 0.0015, "mean_absolute_difference_as_percent_of_the_mean_size": 2.1, "mean_absolute_difference_in_changes_between_members_as_percent_of_their_mean_size": 3.1}, "LAK against r²SCAN": {"on_each_member's_sign": {"agree": 2, "disagree": 0}, "on_each_pair's_order": {"agree": 1, "disagree": 0}, "mean_difference": -0.0015, "mean_absolute_difference_as_percent_of_the_mean_size": 4.8, "mean_absolute_difference_in_changes_between_members_as_percent_of_their_mean_size": 21.9}}}, {"quantity": "one face's added resistivity times the film's thickness, in µΩ cm nm", "methods_and_checks": ["Plane-wave PAW DFT in the DFT code gave the probabilities with which the face reflects each Bloch state at the Fermi level of a half-infinite crystal into each other one. Boltzmann's equation then gave what that costs a current along the face, with the crystal's own band velocities and one mean free path for all states. Nothing is fitted. Each face is flat, and was relaxed in r²SCAN in its smallest repeat. All methods share those structures. Faces and their endings were chosen by their geometry, and not by their energies. drift_lost is 0 for a face that keeps every electron's velocity along it, and 1 for a diffuse one, and it passes 1 where electrons are turned back. One minus it is the specularity that gives a thick film the same resistivity under Fuchs' boundary condition on this crystal's own Fermi surface. That isn't the one that the free-electron formula would fit, nor the share that keeps its wavevector. The added resistivity times the thickness is for one such face on a film that is much thicker than the mean free path, and doesn't depend on that path. Both are means over the current's directions in the face, unless one is named. A point defect's cross-section is the rise in drift_lost over the flat bare face's, times the area for each defect. The atoms are frozen. Left out are roughness on scales beyond the cell, any conduction by surface states or by a covering layer itself, collisions while an electron lingers at the face, and a thin film's own quantised bands. This method missed its lab check. The main method differed from 14 measured rises in resistivity of thin single-crystal films, of 6 elemental metals, by a factor of 1.8 on average (all too low), with a guessed roughness or cover and the other face diffuse. In the one magnet it was over fourfold too low. It differed from 12 measured effects of covering or roughening a face by a factor of 2.0 on average, and on differences between one metal's covers did hardly better than predicting none. Nearly all of those measurements are from one laboratory. No compound has a firm check. Earlier calculations of scattering at faces missed too. For adsorbates in eight small cells, a cutoff of 570 eV, a thicker slab and a denser self-consistent mesh each moved drift_lost by at most 1.5%, four times the summed k-points by at most 3% (but one bare face's by 7%), and a deeper and finer relaxation by at most 6%. Cells 1.5 times as wide moved it by at most 3% for four rough faces and by +13% for an oxidised one, and raised four lone adsorbates' cross-sections by 0 to 23%. A smearing of 0.2 eV can itself change a face's reflections. Quantum wave packets, in tight-binding models fitted to DFT, were run on wide unrelaxed films 4 to 10 nm thick, with a lifetime of 15 fs. Their rise over the bulk's resistivity was the following multiple of this model's for the same finite film: 1.07 to 1.4 for rough Cu(111) and Cu(100), 1.4 to 1.6 for rough Rh(111), 1.6 to 2.4 for rough Mo(100), 0.8 to 0.9 for flat Cu(111), 1.2 to 1.3 for flat Rh(111), and 1.6 to 1.9 for flat Mo(100). On flat Cu(100) they gave a rise of 2 to 4%, where this model gives under 0.5%."], "members": [{"member": "ZrAl(010), ending in Zr that lies 0.96 Å above the next layer, of Al", "note": "Its values are averaged over the thermal window at 300 K, and aren't the Fermi level's alone. With one lifetime in place of one path, its drift_lost in r²SCAN is 0.09.", "r²SCAN": 1.79, "PBEsol": 1.81, "LAK": 1.83}, {"member": "ZrAl(001)", "note": "Its values are averaged over the thermal window at 300 K, and aren't the Fermi level's alone. With one lifetime in place of one path, its drift_lost in r²SCAN is 0.07.", "r²SCAN": 1.27, "PBEsol": 1.32, "LAK": 1.16}], "agreement": {"margin": 0.3, "all methods": {"on_each_member's_sign": {"agree": 2, "disagree": 0}, "on_each_pair's_order": {"agree": 1, "disagree": 0}}, "PBEsol against r²SCAN": {"on_each_member's_sign": {"agree": 2, "disagree": 0}, "on_each_pair's_order": {"agree": 1, "disagree": 0}, "mean_difference": 0.035, "mean_absolute_difference_as_percent_of_the_mean_size": 2.3, "mean_absolute_difference_in_changes_between_members_as_percent_of_their_mean_size": 5.8}, "LAK against r²SCAN": {"on_each_member's_sign": {"agree": 2, "disagree": 0}, "on_each_pair's_order": {"agree": 1, "disagree": 0}, "mean_difference": -0.035, "mean_absolute_difference_as_percent_of_the_mean_size": 4.9, "mean_absolute_difference_in_changes_between_members_as_percent_of_their_mean_size": 28.8}}}]}